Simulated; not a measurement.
{"formula": "Rb2CuCl3F", "space_group": "Amm2", "property": "Bader charges", "method": {"name": "r²SCAN+U+rVV10 (U = 3 eV on Cu), with Bader's analysis of the density", "program": "our DFT code", "known_error": "In our tests on over 100 crystals, our DFT code's and VASP's mean charges of an element differed by 0.01 e in the median, and by about 0.3 e at most, in perchlorates, where our DFT code's match a calculation with all the electrons."}, "notes": ["A Bader charge is not an oxidation state: in a salt it's usually smaller, and in an alloy it also counts how the atoms share the space.", "Our own script averages the atoms' charges, and gives any maximum of the density on a bond between two like atoms of a non-metal or metalloid to those atoms.", "The remaining notes are on the crystal's structure and ground state.", "In our tests on five chlorides and bromides, the gap in r²SCAN with a U was up to 1.5 eV too narrow. We have tested no fluoride, whose gap may be several eV too narrow.", "r²SCAN+U+rVV10 can choose the wrong magnetic order, or give one to a crystal that really has none."], "structure": {"cell": {"a": 4.001, "b": 9.127, "c": 10.519}, "sites": [["Rb", "4d", 0, 0.2165, 0], ["Cu", "2b", 0.5, 0, 0.2536], ["Cl", "2b", 0.5, 0, 0.4665], ["Cl", "4e", 0.5, 0.2484, 0.248], ["F", "2b", 0.5, 0, 0.0718]], "relaxed_in": "r²SCAN+U+rVV10 (U = 3 eV on Cu)", "starting_structure": "a calculated one, made by putting other elements into a structure from the Materials Project or the Crystallography Open Database and relaxing it with the learned potential PET-OMat"}, "values": {"mean_charges_e": {"Rb": 0.87, "Cu": 1.02, "Cl": -0.66, "F": -0.79}, "mean_basin_volumes_Å3": {"Rb": 26.3, "Cu": 14.9, "Cl": 31.9, "F": 16.5}}, "ground_state": {"method": "r²SCAN+U+rVV10", "program": "our DFT code", "energy_above_hull_meV_per_atom": 52, "magnetic_order": "antiferromagnetic"}, "notes_on_the_results": {"notes": ["The basins leave out 6% of the cell, where the density is under 0.001 electrons per bohr³."]}, "run_times": {"this_property": ["Our DFT code, r²SCAN+U+rVV10 single point with Bader charges (14 atoms, 96 k-points, spin-polarised): 54 s on 16 vCPUs (Intel Xeon)."]}}